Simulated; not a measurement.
{"formula": "TlGdS2", "space_group": "R-3m", "property": "relaxed structure and formation energy", "method": {"name": "r²SCAN+rVV10", "program": "our DFT code", "known_error": "On compounds with a large volume per atom in our tests, it missed measured formation enthalpies by 0.06 eV per atom and volumes by 1.7% on average. Its competing phases and elements may have used one too. Put on one zero, their energies agreed within 0.13 meV per atom in nine of ten, but about one magnetic run in fifty ended in another state."}, "notes": ["A learned potential took the relaxation's first steps, and DFT finished it. No distortion of lower symmetry was looked for, except any that an order of spins or orbitals brings, so the crystal may be unstable against one.", "The values with spin–orbit coupling rest on a further run, with no atom moved and the spins started along c. All the others leave it out. In our tests on six compounds, our DFT code and VASP differed by 0.01 eV per atom on average in the coupling's effect on the formation energy.", "The hull is built from a list of measured and predicted phases of these elements, in the same method. Most of those were relaxed by a learned potential and then loosely by DFT, which in a few left the potential's cell as it was.", "Without spin–orbit coupling, which lowers free atoms of Tl, Pb, Bi and Po, the cohesive energy is too high.", "Our list of phases has no other structure of this formula, so none was compared.", "Its gap is called direct or indirect in the zone of the magnetic cell, which is twice as large as the crystal's primitive cell and folds its bands.", "The gap in r²SCAN+rVV10 is typically 20 to 30% too narrow, by our tests.", "With spin–orbit coupling a gap in r²SCAN+rVV10 is usually too narrow, so it needn't be nearer the real one than the gap without.", "r²SCAN+rVV10 can choose the wrong magnetic order, or give one to a crystal that really has none."], "caution": "Some of these results are doubtful; see the notes after them.", "values": {"formation_energy_eV_per_atom": -1.694, "energy_above_hull_meV_per_atom": 0, "cohesive_energy_eV_per_atom": 4.89, "band_gap_eV": 1.83, "gap_is_direct": false, "least_direct_gap_eV": 1.86, "density_g_per_cm3": 6.72, "volume_Å3_per_atom": 26.28, "magnetic_order": "antiferromagnetic", "kind_of_order_is_decided_in_this_method": true, "net_moment_μB_per_formula_unit": 0.0, "formation_energy_with_spin_orbit_eV_per_atom": -1.654, "band_gap_with_spin_orbit_eV": 1.73, "dimensions_of_bonding": 3, "is_polar": false, "nearest_neighbours_Å": {"Gd–S": 2.77, "Tl–S": 3.22}, "neighbours": {"Tl": "6 S at 3.22 Å [TlS₆ octahedron, angles 78 to 102°]", "Gd": "6 S at 2.77 Å [GdS₆ octahedron, angles 87 to 93°]", "S": "3 Gd at 2.77 Å and 3 Tl at 3.22 Å"}, "lowest_mixture_of_other_formulas": [{"formula": "Tl3GdS3", "space_group": "P2_1/m", "share_of_atoms": 0.583, "formation_energy_eV_per_atom": -1.152, "structure_is_by_analogy": true}, {"formula": "Gd2S3", "space_group": "Pnma", "share_of_atoms": 0.417, "formation_energy_eV_per_atom": -2.392, "structure_is_from": "the Materials Project"}], "energy_above_that_mixture_meV_per_atom": -25}, "structure": {"cell": {"a": 4.039, "c": 22.327}, "sites": [["Tl", "3a", 0, 0, 0], ["Gd", "3b", 0, 0, 0.5], ["S", "6c", 0, 0, 0.2339]], "relaxed_in": "r²SCAN+rVV10", "before_relaxation": {"source": "a calculated one from the Materials Project", "space_group": "R-3m", "cell": {"a": 4.067, "c": 22.461}, "sites": [["Tl", "3a", 0, 0, 0], ["Gd", "3b", 0, 0, 0.5], ["S", "6c", 0, 0, 0.2333]]}}, "notes_on_the_results": {"notes": ["Through its 6 S, Tl shares edges with 6 Tl and 6 Gd, and corners with 6 Gd. Through its 6 S, Gd shares edges with 6 Tl and 6 Gd, and corners with 6 Tl.", "The formation energy is relative to hcp Tl, ferromagnetic hcp Gd and orthorhombic S₈.", "The relaxed crystal is itself among the listed phases, one from the Materials Project, and the Materials Project or the COD lists a sample in its space group.", "In rougher runs, whose k-points may differ, another magnetic order lies only 0.3 meV per Gd above the one that is given, and has a gap in r²SCAN+rVV10 that is about 0.4 eV wider."]}, "run_times": {"relaxation_and_ground_state": ["Our DFT code, r²SCAN+rVV10 single point, 8 runs (spin-polarised): from 3 s (4 atoms, 100 k-points, light settings) to 8 s (8 atoms, 50 k-points, light settings) on 4 vCPUs (AMD EPYC), summing to 43 s.", "Our DFT code, r²SCAN+rVV10 single point (16 atoms, 36 k-points, spin-polarised, light settings): 7 s on 16 vCPUs (AMD EPYC).", "Our DFT code, r²SCAN+rVV10 relaxation (4 atoms, 100 k-points, spin-polarised, 5 steps): 11 s on 4 vCPUs (AMD EPYC).", "Our DFT code, r²SCAN+rVV10 relaxation, 2 runs (spin-polarised): 5 s (4 atoms, 400 k-points, 2 steps) and 17 s (8 atoms, 200 k-points, 4 steps) on 16 vCPUs (AMD EPYC).", "Our DFT code, r²SCAN+rVV10 single point with band energies, 3 runs (8 atoms, 200 k-points, spin-polarised): from 6 s (bands at 26 k-points) to 13 s (bands at 97 k-points) on 16 vCPUs (AMD EPYC), summing to 29 s.", "Our DFT code, r²SCAN+rVV10 single point with band energies (8 atoms, 36 k-points, bands at 13 k-points, spin-polarised): 13 s on 4 vCPUs (AMD EPYC).", "Our DFT code, r²SCAN+rVV10+SOC single point with band energies, 2 runs (8 atoms, 36 k-points): 51 s (bands at 13 k-points) and 2.9 min (with a search for the band edges over many further k-points) on 16 vCPUs (AMD EPYC).", "Together these used 79 vCPU-minutes."]}}